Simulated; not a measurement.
{"formula": "KHfS2F", "space_group": "P2_1/m", "property": "spin–orbit splittings at the band edges", "method": {"name": "r²SCAN with spin–orbit coupling", "program": "dft", "known_error": "In our tests on 11 semiconductors with no atom heavier than tellurium, r²SCAN's split-off energies were typically 5% under the measured ones (in Carrier and Wei, arXiv:cond-mat/0403409), while its gaps are usually too narrow, and its spin splittings have had only one test against measurement (Sakano et al., arXiv:1205.3005)."}, "notes": ["The bands, and so the gap, were made self-consistent with spin–orbit coupling, with no atom moved.", "The crystal has an inversion, which with time reversal keeps every level twofold, so no band's spins are split.", "The remaining notes are on the crystal's structure and ground state.", "The gap in r²SCAN is typically 20 to 30% too narrow, by our tests."], "values": {"r²SCAN_gap_without_the_coupling_eV": 2.19, "r²SCAN_gap_with_the_coupling_eV": 2.18, "valence_top_at": "Γ", "conduction_bottom_at": "Γ", "valence_spin_splitting_meV": 0, "valence_spin_splitting_coefficient_α_eV_Å": 0, "conduction_spin_splitting_meV": 0, "conduction_spin_splitting_coefficient_α_eV_Å": 0}, "structure": {"cell": {"a": 7.565, "b": 3.702, "c": 8.61, "beta": 107.87}, "sites": [["K", "2e", 0.203, 0.25, 0.3039], ["Hf", "2e", 0.3259, 0.25, 0.8231], ["S", "2e", 0.657, 0.25, 0.3662], ["S", "2e", 0.6822, 0.25, 0.9657], ["F", "2e", 0.0506, 0.25, 0.7591]], "relaxed_in": "r²SCAN", "starting_structure": "a guess, made by putting other elements into another crystal's structure, and relaxing or resizing it with learned potentials"}, "ground_state": {"method": "r²SCAN", "program": "dft", "energy_above_hull_meV_per_atom": 0, "magnetic_order": "none"}, "notes_on_the_results": {"notes": ["Without the coupling, neither edge is a threefold level that lies clear of the other bands, so no split-off energy is given."]}, "run_times": {"this_property": ["r²SCAN+SOC single point with band energies (10 atoms, 36 k-points, with a search for the band edges over many further k-points): 8 s on 16 vCPUs (Intel Xeon)."]}}